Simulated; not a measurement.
{"formula": "La3Zn4Al4", "space_group": "Immm", "property": "magnetic ground state among collinear orders", "method": {"name": "r²SCAN", "program": "dft", "known_error": "On metals with no moment on V to Ni or in an f shell in our tests, it told rightly whether a magnet has a net moment or is an antiferromagnet in 4 of 7, gave moments to 7 of 18 that have no magnetic order, and made weak magnets' moments several times too large. Its competing phases and elements may have used any of our builds. Put on one zero, their energies agreed within 0.13 meV per atom in nine of ten, but about one magnetic run in fifty ended in another state."}, "notes": ["The moments are spins alone, and a site's is that within a sphere whose radius is about 0.4 of its atom's shortest bond.", "A label such as La1 counts that element's sites, in the structure's order."], "caution": "Some of these results are doubtful; see the notes after them.", "values": {"magnetic_order": "ferromagnetic", "kind_of_order_is_decided_in_this_method": false, "net_moment_μB_per_formula_unit": 0.66, "magnetisation_T": 0.031, "site_moments_μB": {"La1": 0.11, "La2": 0.03}, "spin_polarisation_at_fermi_level_percent": -5, "list_of_orders": [{"order": "no moments", "energy_meV_per_magnetic_atom": -0.2}, {"order": "parallel spins", "energy_meV_per_magnetic_atom": 0}]}, "structure": {"cell": {"a": 4.183, "b": 4.389, "c": 26.727}, "sites": [["La", "2a", 0, 0, 0], ["La", "4j", 0.5, 0, 0.3501], ["Zn", "4i", 0, 0, 0.4514], ["Zn", "4j", 0.5, 0, 0.1931], ["Al", "4i", 0, 0, 0.2505], ["Al", "4j", 0.5, 0, 0.0969]], "relaxed_in": "r²SCAN", "starting_structure": "a calculated one from the Alexandria database"}, "ground_state": {"method": "r²SCAN", "program": "dft", "energy_above_hull_meV_per_atom": 35}, "notes_on_the_results": {"notes": ["By their coarse meshes of k-points, the list's energies can be several meV off.", "The polarisation is averaged over about 0.1 eV, and is negative since it favours the minority spin.", "The magnetic order is undecided, since a rougher run with opposed spins, which are slight within the atomic spheres, ended near or below parallel spins and wasn't followed up. The values are for the lowest of the other states. DFT often gives a metal weak moments that the real one lacks, so this one's may not be real.", "No state is clearly lower than this one, of those found from six collinear starts. The list's distances and energies, per magnetic atom, are from rougher runs with fewer k-points, on the structure relaxed from parallel spins. With the two compared states relaxed and with the full k-points, the best other state lies 6.3 meV per magnetic atom higher. Most of the moment lies outside the spheres of the atoms that count as magnetic, so these energies aren't couplings between those atoms' spins. One rougher run, whose opposed spins are slight within the atomic spheres, ended 0.9 meV per magnetic atom below parallel spins, and isn't counted among the other states. So parallel spins may lead by less or not at all. The atoms that count as magnetic here are 1/3 of the La."]}}